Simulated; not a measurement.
{"formula": "ZnTiO3", "space_group": "Cmc2_1", "property": "infrared spectrum", "method": {"name": "r²SCAN, from the harmonic vibrations at Γ and the Born charges", "program": "dft", "known_error": "In our tests of r²SCAN on 200 measured infrared and Raman lines of 41 crystals, half of the frequencies were within 1.6% and nine in ten within 7%, soft ones worst, but no intensity was compared with a measurement."}, "notes": ["By symmetry, the optical modes are 5A2, seen in Raman spectra alone; and 9A1 + 4B1 + 9B2, seen in both Raman and infrared spectra.", "Only a few kinds of bond are examined in naming a mode's motion, so it may also stretch others.", "The lines are at their harmonic, transverse frequencies. Stability away from Γ wasn't calculated. Intensities are areas, averaged over directions and for a mole of the formula as it's written. A relative one has the largest as 100, and is null where symmetry forbids the line. Brackets give the direction of the field that is absorbed. Only the main shares of the kinetic energy are given.", "The remaining notes are on the crystal's structure and ground state.", "The gap in r²SCAN is typically 20 to 30% too narrow, by our tests."], "values": {"infrared_active_lines": 22, "strongest_line_cm-1": 212, "its_intensity_km_per_mol": 1737, "total_intensity_km_per_mol": 6692, "highest_polar_longitudinal_frequency_cm-1": 812, "lines": [{"frequency_cm-1": 48, "symmetry": "B2 (∥ b)", "relative_intensity": 28, "raman_active": true, "kinetic_energy": "O 52%, Zn 34%"}, {"frequency_cm-1": 69, "symmetry": "A2", "relative_intensity": null, "raman_active": true, "kinetic_energy": "Zn 84%"}, {"frequency_cm-1": 99, "symmetry": "B1 (∥ a)", "relative_intensity": 49, "raman_active": true, "kinetic_energy": "Ti 67%, Zn 25%", "motion": "stretches Ti–O"}, {"frequency_cm-1": 101, "symmetry": "A2", "relative_intensity": null, "raman_active": true, "kinetic_energy": "Ti 95%"}, {"frequency_cm-1": 105, "symmetry": "A1 (∥ c)", "relative_intensity": 0, "raman_active": true, "kinetic_energy": "Zn 60%, O 40%"}, {"frequency_cm-1": 156, "symmetry": "A1 (∥ c)", "relative_intensity": 4, "raman_active": true, "kinetic_energy": "O 60%, Zn 38%"}, {"frequency_cm-1": 212, "symmetry": "B1 (∥ a)", "relative_intensity": 100, "raman_active": true, "kinetic_energy": "O 72%, Zn 26%", "motion": "stretches Ti–O"}, {"frequency_cm-1": 215, "symmetry": "B2 (∥ b)", "relative_intensity": 14, "raman_active": true, "kinetic_energy": "Zn 51%, O 36%"}, {"frequency_cm-1": 245, "symmetry": "A1 (∥ c)", "relative_intensity": 4, "raman_active": true, "kinetic_energy": "O 42%, Zn 42%, Ti 16%"}, {"frequency_cm-1": 274, "symmetry": "B2 (∥ b)", "relative_intensity": 5, "raman_active": true, "kinetic_energy": "O 75%, Zn 15%"}, {"frequency_cm-1": 276, "symmetry": "A1 (∥ c)", "relative_intensity": 14, "raman_active": true, "kinetic_energy": "Ti 62%, O 35%", "motion": "stretches Ti–O"}, {"frequency_cm-1": 290, "symmetry": "A2", "relative_intensity": null, "raman_active": true, "kinetic_energy": "O 98%", "motion": "stretches Ti–O"}, {"frequency_cm-1": 314, "symmetry": "A1 (∥ c)", "relative_intensity": 19, "raman_active": true, "kinetic_energy": "O 47%, Ti 47%"}, {"frequency_cm-1": 336, "symmetry": "B2 (∥ b)", "relative_intensity": 30, "raman_active": true, "kinetic_energy": "O 41%, Ti 32%, Zn 27%"}, {"frequency_cm-1": 370, "symmetry": "B2 (∥ b)", "relative_intensity": 7, "raman_active": true, "kinetic_energy": "Ti 53%, Zn 24%, O 23%"}, {"frequency_cm-1": 410, "symmetry": "B1 (∥ a)", "relative_intensity": 5, "raman_active": true, "kinetic_energy": "O 99%", "motion": "stretches Ti–O"}, {"frequency_cm-1": 415, "symmetry": "A2", "relative_intensity": null, "raman_active": true, "kinetic_energy": "O 99%", "motion": "stretches Ti–O"}, {"frequency_cm-1": 418, "symmetry": "B2 (∥ b)", "relative_intensity": 0, "raman_active": true, "kinetic_energy": "O 72%, Ti 23%"}, {"frequency_cm-1": 422, "symmetry": "A1 (∥ c)", "relative_intensity": 13, "raman_active": true, "kinetic_energy": "O 94%", "motion": "stretches Zn–O"}, {"frequency_cm-1": 472, "symmetry": "A1 (∥ c)", "relative_intensity": 51, "raman_active": true, "kinetic_energy": "O 77%, Ti 18%", "motion": "stretches Ti–O and Zn–O"}, {"frequency_cm-1": 494, "symmetry": "A2", "relative_intensity": null, "raman_active": true, "kinetic_energy": "O 90%", "motion": "stretches Zn–O"}, {"frequency_cm-1": 505, "symmetry": "B1 (∥ a)", "relative_intensity": 4, "raman_active": true, "kinetic_energy": "O 92%", "motion": "stretches Zn–O"}, {"frequency_cm-1": 573, "symmetry": "B2 (∥ b)", "relative_intensity": 14, "raman_active": true, "kinetic_energy": "O 83%, Ti 16%", "motion": "stretches Ti–O"}, {"frequency_cm-1": 596, "symmetry": "A1 (∥ c)", "relative_intensity": 5, "raman_active": true, "kinetic_energy": "O 87%", "motion": "stretches Ti–O and Zn–O"}, {"frequency_cm-1": 625, "symmetry": "B2 (∥ b)", "relative_intensity": 12, "raman_active": true, "kinetic_energy": "O 91%", "motion": "stretches Ti–O and Zn–O"}, {"frequency_cm-1": 742, "symmetry": "B2 (∥ b)", "relative_intensity": 4, "raman_active": true, "kinetic_energy": "O 97%", "motion": "stretches Ti–O"}, {"frequency_cm-1": 774, "symmetry": "A1 (∥ c)", "relative_intensity": 5, "raman_active": true, "kinetic_energy": "O 87%", "motion": "stretches Ti–O"}]}, "structure": {"cell": {"a": 3.02, "b": 13.706, "c": 5.093}, "sites": [["Zn", "4a", 0, 0.0455, 0], ["Ti", "4a", 0, 0.3268, 0.0194], ["O", "4a", 0, 0.0964, 0.3496], ["O", "4a", 0, 0.2448, 0.6625], ["O", "4a", 0, 0.4193, 0.2816]], "relaxed_in": "r²SCAN", "starting_structure": "a calculated one from the Alexandria database"}, "ground_state": {"method": "r²SCAN", "program": "dft", "energy_above_hull_meV_per_atom": 69, "magnetic_order": "none"}, "notes_on_the_results": {"notes": ["The Born charges, as means over directions and each element's atoms, are 2.41 for Zn, 5.57 for Ti and −2.66 for O. A line's dipole needn't follow from the mean Born charges, since their principal values run from 4.22 to 6.85 for Ti and from −3.87 to −1.16 for O.", "The remaining notes are on the crystal's structure and ground state.", "Another structure of this formula, one from the Materials Project in space group R-3, lies 61 meV per atom below the crystal."]}, "run_times": {"this_property": ["r²SCAN DFPT Γ-point phonons, permittivity and Born charges with their ground state (10 atoms, 162 k-points, further k-points of its own for the field's response): 32 s on 16 vCPUs (Intel Xeon).", "r²SCAN DFPT Γ-point phonons with their ground state (10 atoms, 756 k-points): 2.0 min on 16 vCPUs (Intel Xeon).", "Together these used 41 vCPU-minutes."]}}